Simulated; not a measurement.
{"formula": "Ca2SiO4", "space_group": "Pnma", "property": "Bader charges", "method": {"name": "r²SCAN, with Bader's analysis of the density", "program": "our DFT code", "known_error": "In our tests on over 100 crystals, our DFT code's and VASP's mean charges of an element differed by 0.01 e in the median, and by about 0.3 e at most, in perchlorates, where our DFT code's match a calculation with all the electrons."}, "notes": ["A Bader charge is not an oxidation state: in a salt it's usually smaller, and in an alloy it also counts how the atoms share the space.", "Our own script averages the atoms' charges, and gives any maximum of the density on a bond between two like atoms of a non-metal or metalloid to those atoms.", "The remaining notes are on the crystal's structure and ground state.", "The gap in r²SCAN is typically 20 to 30% too narrow, by our tests."], "caution": "The crystal's structure or ground state is in some doubt; see the notes after the results.", "values": {"mean_charges_e": {"Ca": 1.62, "Si": 3.3, "O": -1.63}, "mean_basin_volumes_Å3": {"Ca": 12.1, "Si": 2.8, "O": 16.0}}, "structure": {"cell": {"a": 9.697, "b": 7.016, "c": 5.345}, "sites": [["Ca", "4a", 0, 0, 0], ["Ca", "4c", 0.1509, 0.25, 0.4906], ["Si", "4c", 0.3211, 0.25, 0.9918], ["O", "4c", 0.1527, 0.25, 0.9493], ["O", "4c", 0.3653, 0.25, 0.2894], ["O", "8d", 0.1181, 0.561, 0.3562]], "relaxed_in": "r²SCAN", "starting_structure": "a calculated one from the Materials Project"}, "ground_state": {"method": "r²SCAN", "program": "our DFT code", "energy_above_hull_meV_per_atom": 40, "magnetic_order": "none"}, "notes_on_the_results": {"notes": ["The remaining notes are on the crystal's structure and ground state.", "The crystal's relaxation began in space group P2_1/c with 28 atoms in the primitive cell, and ended within 0.03 Å of the higher symmetry of space group Pnma.", "The crystal lies 40 meV per atom above another structure of this formula, a measured one (COD 9014595) in space group Pnma too but with its atoms arranged differently."]}, "run_times": {"this_property": ["Our DFT code, r²SCAN single point with Bader charges (28 atoms, 120 k-points): 15 s on 16 vCPUs (AMD EPYC)."]}}